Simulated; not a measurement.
{"formula": "ErTiGe", "space_group": "P4/nmm", "property": "magnetic moments under pressure", "method": {"name": "r²SCAN, from cells of slightly less and more volume with the shape and atoms relaxed, at 0 K", "program": "our DFT code", "known_error": "In our tests of r²SCAN on three strongly magnetic metals, the net moment's fall with pressure was within 12% of the measured one in two of them, but three times too small in YFe₂, and in 29 crystals whose d ln m/d ln V was 1 or more, another meta-GGA found no magnetic order in half, and typically differed by a factor of two in the rest; none of those tests used our PAW files with 4f in the core."}, "notes": ["The remaining notes are on the crystal's structure and ground state.", "Er is calculated as trivalent, with its 4f electrons held in the core, so their moment and levels are left out. Its PAW file is pslibrary's, regenerated with an added f projector that was set by agreement with VASP.", "r²SCAN can give a metal moments that are too large, or that the real one lacks, and can choose the wrong order."], "caution": "The crystal's structure or ground state is in some doubt; see the notes after the results.", "values": {"log_moment_slope_with_log_volume": 0.36, "hydrostatic_bulk_modulus_GPa": 96.7}, "structure": {"origin_choice": 2, "cell": {"a": 4.015, "c": 7.628}, "sites": [["Er", "2c", 0.25, 0.25, 0.3473], ["Ti", "2a", 0.75, 0.25, 0], ["Ge", "2c", 0.25, 0.25, 0.7535]], "relaxed_in": "r²SCAN", "starting_structure": "a measured one from the Crystallography Open Database"}, "ground_state": {"method": "r²SCAN", "program": "our DFT code", "energy_above_hull_meV_per_atom": 0, "magnetic_order_without_4f_moments": "ferromagnetic"}, "notes_on_the_results": {"notes": ["With 2% less and more volume (steps of 0.02 in ln V), and the shape and atoms relaxed, in the same magnetic order, the pressure changes by +2.01 and −1.85 GPa, which is a bulk modulus of 96.7 GPa. Each 1% of volume changes a by 0.33% and c by 0.34%.", "The integral of the spin density's size, which is 0.45 μB per atom, changes by −0.70% when squeezed and by +0.74% when stretched, so d ln m/d ln V is 0.36. The net moment changes by −0.003 and +0.005 μB per formula unit.", "The remaining notes are on the crystal's structure and ground state.", "Learned potentials relaxed some other structures of this formula and put them higher, and DFT didn't calculate them, so one may still be lower."]}, "run_times": {"this_property": ["Our DFT code, r²SCAN relaxation in a fixed cell, 5 runs (6 atoms, 720 k-points, spin-polarised): from 16 s (1 step) to 49 s (4 steps) on 16 vCPUs (AMD EPYC), summing to 2.2 min."]}}